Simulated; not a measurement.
{"formula": "Y6SbP3Se2", "space_group": "C2/m", "property": "electric field gradients and quadrupole couplings", "method": {"name": "r²SCAN", "program": "dft", "known_error": "In our tests on 74 crystals, 83 quadrupole couplings of various elements lay typically 10% from the measured ones, and within 25% four times in five, though small ones can be far off."}, "notes": ["The gradients are for atoms at rest. Vzz is the tensor's principal value of largest size. A coupling is the size of eQVzz/h, for the isotope's tabulated quadrupole moment Q (Stone, IAEA, INDC(NDS)-0833, 2021). A site's number counts its element's sites in the structure's order.", "Spin–orbit coupling is left out, which can move the gradients at and beside Sb. In our tests it moved some heavy elements' by next to nothing, and Bi's in Bi₂Se₃ by over half."], "caution": "Some of these results are doubtful; see the notes after them.", "structure": {"cell": {"a": 17.929, "b": 4.079, "c": 8.248, "beta": 104.1}, "sites": [["Y", "4i", 0.1625, 0, 0.5947], ["Y", "4i", 0.1728, 0, 0.0734], ["Y", "4i", 0.4963, 0, 0.2651], ["Sb", "2a", 0, 0, 0], ["P", "2c", 0, 0, 0.5], ["P", "4i", 0.3329, 0, 0.1685], ["Se", "4i", 0.3314, 0, 0.6632]], "relaxed_in": "r²SCAN", "starting_structure": "a calculated one from the Alexandria database"}, "values": {"sites": {"Y1": {"Vzz_1e21_V_per_m2": 0.46, "asymmetry": 0.17}, "Y2": {"Vzz_1e21_V_per_m2": -4.49, "asymmetry": 0.05}, "Y3": {"Vzz_1e21_V_per_m2": 4.56, "asymmetry": 0.04}, "Sb": {"Vzz_1e21_V_per_m2": 1.37, "asymmetry": 0.03, "Vzz_axis": "at 82° to its shortest bond (to Y)", "isotope": "121Sb", "quadrupole_coupling_size_MHz": 18.0, "highest_NQR_line_MHz": 5.39}, "P1": {"Vzz_1e21_V_per_m2": -0.54, "asymmetry": 0.76}, "P2": {"Vzz_1e21_V_per_m2": 0.25, "asymmetry": 0.44}, "Se": {"Vzz_1e21_V_per_m2": -1.6, "asymmetry": 0.8}}}, "ground_state": {"method": "r²SCAN", "program": "dft", "energy_above_hull_meV_per_atom": 20, "magnetic_order": "none"}, "notes_on_the_results": {"notes": ["At Sb, a coarser mesh of k-points changes the gradient by 5%.", "By Löwdin's projections, Sb's p orbital along the axis of Vzz holds 1.34 electrons, and the two across it 1.33 each on average. These counts move charge from anions to cations, so they compare only between sites with like neighbours, and to about 0.03 electron. In our tests an imbalance of under 0.2 electron followed the gradient poorly.", "At Y1, Y2, Y3, P1, P2 and Se, a coarser mesh of k-points may change the gradient by up to a quarter, or by 0.04 × 10²¹ V/m² where it is small."]}, "run_times": {"this_property": ["r²SCAN single point with electric field gradients, 2 runs (12 atoms): 12 s (288 k-points) and 27 s (756 k-points) on 16 vCPUs (AMD EPYC).", "r²SCAN single point (12 atoms, 288 k-points): 16 s on 16 vCPUs (AMD EPYC).", "Together these used 15 vCPU-minutes."]}}